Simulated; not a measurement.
{"film": "amorphous InGaZnO₄ (cooled at 270 K/ps)", "defect": "one added H", "method": "Plane-wave PAW DFT in VASP 6.6.1, with the potentials In_d, Ga_d_GW, Zn, O and H, at 450 eV, in a periodic amorphous cell of about 72 metal atoms, made self-consistent at the one k-point (¼, ¼, ¼). Each run begins with a rough one in PBEsol, which in a charged cell gives a BRMIX warning, as it starts from neutral atoms. Every run is a single point at a structure that r²SCAN relaxed in our DFT code, in a cell that a learned potential had quenched. A defect's structure is a minimum from a search about one site. It needn't be the lowest there, nor its charge the stable one. The cell has one defect for about 100 O, and a uniform background cancels any charge. Its O are matched to the perfect film's by the least movement, which also names any vacant site, and a distance from the defect is from the nearest of that site and its H. r²SCAN and LAK are meta-GGAs, and HSE06 is a screened hybrid. A quadrupole coupling, as NMR sees it, is C_Q = eQV_zz/h, where V_zz is the largest principal value in size of the electric field gradient at the nucleus, with the atoms at rest and no spin. η is that tensor's asymmetry, from 0 to 1, and near 1 the sign of C_Q means little. Q is 2.85783 for ²H, −25.58 for ¹⁷O, 772 for ¹¹⁵In, 107 for ⁷¹Ga and 122 for ⁶⁷Zn, in mb (Pyykkö, Mol. Phys. 116, 1328, 2018), the last good to 8%. The cores are frozen, so their polarisation is left out. The atoms described are any H, any hydroxyl's O, the nearest metal to any H on metal and, where electrons are trapped, the nearby metal or pair of metals whose spheres gain most s electrons in r²SCAN. Beside an H, those must also match the metals that hold the electrons in our DFT code. If that leaves no O or no metal, the most changed one is added, which is that within 4 Å whose 1s level the defect moves most, up or down. In, Ga and Zn count as bonded to O within 2.65, 2.35 and 2.5 Å, and to H within 2.45, 2.2 and 2.25, and H to O within 1.3.", "film's_making": "The film is modelled by 8 cubic, periodic and stoichiometric cells of 168 atoms, with no surface and no hydrogen of their own. A learned potential cooled each from a melt, at 270 K/ps from 1,900 to 700 K, at no pressure. r²SCAN relaxed the cells to zero pressure, though a cube keeps a shear stress of about 1 GPa, and aged them: it put a vacancy (neutral, and +2) or a proton at each O, or a hydride beside each metal atom, relaxed, undid that and relaxed again, and kept any form that was over 0.04 eV lower with no O–O or metal–metal bond. A wider search can still find lower ones. A sputtered or ALD film isn't made so, and its structure may differ.", "known_errors": "Against PySCF's r²SCAN with all electrons in 11 small molecules, the gradients at In, Ga and Zn were on average 10 to 12% too small with the usual potentials, and 2 to 4% with semicore ones, which free the next s and p shells. With either they were about 4% too small at O, and 3% too large at H. In four cells of amorphous InGaZnO₄, semicore potentials raised In's by 10%, Ga's by 9% and Zn's by 4%. No value here is corrected for that. In five defects' cells with the usual potentials, a cutoff of 600 eV or four k-points moved an element's in r²SCAN by under 1% on average. No larger cell was tried, and no second code has repeated a film.", "lab_check": "Against seven measured couplings of Zn, Ga and O in crystalline oxides and hydroxides, r²SCAN's median miss was 20%, which misses our bar of 15%, LAK's 20% and HSE06's 18%. r²SCAN's were 20 to 26% too small at three Ga, 43% at the one Zn, and up to 17% too large at three O. With semicore potentials, which we tried afterwards, its median miss was 18%. We found none at In or H, or in a film.", "series": "Quadrupole couplings: added H atoms in amorphous InGaZnO₄ (cooled at 270 K/ps)", "cell": {"name": "cell 2, site 146", "atoms_with_no_defect": "In24 Ga24 Zn24 O96", "side_Å": 13.05, "film's_density_g/cm³": 5.75}, "charge": "+1", "hydrogen_is": "a hydroxyl", "atoms_within_4_Å_of_the_defect_or_described_below,_by_their_numbers_in_this_cell,_xyz_in_Å": "H 168: 0.00 0.00 0.00; O 88: 0.27 0.33 0.93; O 145: -0.07 -0.11 -1.52; In 4: 2.29 0.77 0.09; In 21: -1.24 1.77 1.53; O 125: -2.14 -1.64 -0.52; Zn 63: -0.06 -0.90 2.60; Zn 69: -0.44 -2.73 0.06; Ga 32: -1.66 -0.86 -2.13; O 163: 2.48 -1.16 -0.78; Zn 64: -0.55 1.57 -2.53; In 5: 1.61 -0.56 -2.73; O 92: 0.05 -2.62 1.88; O 146: -1.95 -0.02 2.58; Zn 59: -3.02 -0.85 1.11; O 131: 1.83 2.77 0.42; O 80: 2.32 1.59 -1.92; O 129: 0.32 -3.04 -1.68; O 160: -3.26 1.14 0.59; O 97: -2.41 0.86 -2.43; O 105: -0.91 3.62 0.76", "nuclei": [{"nucleus": "²H of atom 168", "is": "a hydroxyl's H", "neighbours_(and_how_many_O_each_metal_has)": "nearest O at 1.027 and 1.53 Å; its O has Zn at 2.09 Å (4 O), In at 2.18 Å (5 O), In at 2.23 Å (5 O)", "C_Q_MHz": {"r²SCAN": 0.142, "LAK": 0.137, "HSE06": 0.141}, "η": {"r²SCAN": 0.09, "LAK": 0.1, "HSE06": 0.09}}, {"nucleus": "¹⁷O of atom 88", "is": "a hydroxyl's O", "neighbours_(and_how_many_O_each_metal_has)": "Zn at 2.09 Å (4 O), In at 2.18 Å (5 O), In at 2.23 Å (5 O); H at 1.027 Å", "from_the_defect_Å": 1.03, "in_the_perfect_film": "Zn at 1.94 Å (4 O), In at 2.05 Å (5 O), In at 2.06 Å (5 O)", "moved_from_there_Å": 0.29, "in_the_perfect_film_in_r²SCAN": {"C_Q_MHz": 5.32, "η": 0.68}, "C_Q_MHz": {"r²SCAN": 3.33, "LAK": 3.41, "HSE06": 3.42}, "η": {"r²SCAN": 0.84, "LAK": 0.95, "HSE06": 0.79}}, {"nucleus": "⁶⁷Zn of atom 63", "is": "the most changed metal within 4 Å", "neighbours": "O at 1.85, 1.88, 2.08 and 2.09 Å; nearest metal In at 3.10 Å", "from_the_defect_Å": 2.75, "in_the_perfect_film": "O at 1.86, 1.89, 1.94 and 2.15 Å; nearest metal In at 3.03 Å", "moved_from_there_Å": 0.08, "in_the_perfect_film_in_r²SCAN": {"C_Q_MHz": 31.2, "η": 0.62}, "C_Q_MHz": {"r²SCAN": -30.4, "LAK": -30.6, "HSE06": -32.2}, "η": {"r²SCAN": 0.76, "LAK": 0.78, "HSE06": 0.73}}], "other_atoms_within_4_Å": {"columns": "the atom (and its neighbours), its distance from the defect in Å, C_Q in MHz in the perfect film in r²SCAN, the same here in r²SCAN, LAK and HSE06, and η here in r²SCAN", "rows": ["O 145 (InGaZn) 1.53 3.22 2.00 1.91 2.08 0.47", "In 4 (5 O) 2.42 259 -252 -250 -268 0.48", "In 21 (5 O) 2.65 -252 -252 -250 -270 0.95", "O 125 (InGaZn2) 2.74 -2.36 -2.45 -2.38 -2.51 0.23", "Zn 69 (4 O) 2.77 -27.7 -27.3 -27.5 -28.8 0.52", "Ga 32 (4 O) 2.84 14.0 15.3 15.4 15.9 0.83", "O 163 (In3Zn) 2.85 3.81 3.89 3.49 4.17 0.12", "Zn 64 (4 O) 3.03 24.7 24.6 25.0 25.2 0.72", "In 5 (6 O) 3.21 276 266 263 280 0.63", "O 92 (InZn2) 3.23 5.24 5.46 4.91 5.72 0.44", "O 146 (InGaZn2) 3.23 -3.02 -2.59 -2.49 -2.67 0.84", "Zn 59 (4 O) 3.33 23.3 -23.7 -23.9 -24.7 0.97", "O 131 (InGaZn) 3.34 5.51 5.49 5.13 5.66 0.33", "O 80 (In2GaZn) 3.41 3.56 3.13 2.94 3.21 0.88", "O 129 (InZn2) 3.49 3.12 2.54 2.39 2.58 0.47", "O 160 (InGaZn2) 3.50 1.75 1.49 1.38 1.59 0.57", "O 97 (InGaZn2) 3.53 -2.37 -2.49 -2.40 -2.62 0.41", "O 105 (In2Zn) 3.81 5.65 5.62 5.25 5.85 0.64"]}, "run_times": ["r²SCAN ground state, with core levels and field gradients, in VASP, 2 runs (168 to 169 atoms): 661 to 799 s each on 16 vCPUs (AMD EPYC).", "LAK ground state, with core levels and field gradients, in VASP (169 atoms): 962 s on 16 vCPUs (AMD EPYC).", "HSE06 ground state, with core levels and field gradients, in VASP (169 atoms): 3,745 s on 16 vCPUs (AMD EPYC)."]}